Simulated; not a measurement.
{"formula": "Ba2HfSe2S2", "space_group": "I4/mmm", "property": "point defect", "of": {"defect": "K on Ba's site"}, "method": {"name": "HSE06 supercell at one k-point, with the atoms held where r²SCAN+rVV10 left them after a search in PBEsol, and corrected for its size", "program": "VASP 6.6.1, with our DFT code for the band gap and the permittivities, and pydefect 0.10.1 for the correction", "known_error": "Only two deep acceptors' levels were checked, which were 0.06 and 0.13 eV deeper than measured; it binds localised holes less deeply than our study in r²SCAN, by up to 2 eV in the widest gaps."}, "notes": ["Charges from +1 to −1 were calculated, in a supercell of 56 atoms whose images lie 9.9 Å apart. There, at one mean-value k-point, away from Γ, VASP relaxed ten defect structures with PBEsol, and then, with r²SCAN+rVV10, the best at each charge that the defect held. A relaxation stops, often at its first step in the second functional, once it is predicted to gain under 4 meV more in the first or 8 meV in the second, and that gain is counted. One that runs out of steps may have up to 50 meV left. The size correction (after Kumagai and Oba) uses a static permittivity of 17 to 30 by axis.", "Only the nearest neighbours are listed, so longer bonds may be left out.", "The remaining notes are on the crystal's structure and ground state.", "With spin–orbit coupling a gap in r²SCAN+rVV10 is usually too narrow, so it needn't be nearer the real one than the gap without."], "caution": "The crystal's structure or ground state is in some doubt; see the notes after the results.", "structure": {"cell": {"a": 4.939, "c": 16.352}, "sites": [["Ba", "4e", 0, 0, 0.3611], ["Hf", "2a", 0, 0, 0], ["Se", "4e", 0, 0, 0.1644], ["S", "4c", 0, 0.5, 0]], "relaxed_in": "r²SCAN+rVV10", "starting_structure": "a calculated one from the Alexandria database"}, "values": {"host_band_gap_eV": 1.41, "stable_charges": [0, -1], "further_charges_may_be_stable": true, "transition_levels": [{"charges": "0/-1", "above_valence_band_eV": 0.03, "below_conduction_band_eV": 1.37}]}, "ground_state": {"method": "r²SCAN+rVV10", "program": "our DFT code", "energy_above_hull_meV_per_atom": 0, "magnetic_order": "none"}, "notes_on_the_results": {"notes": ["VASP then ran HSE06 on two of the defect's structures and on the perfect cell, with the atoms held. Those are the states that were stable in r²SCAN or might become so, and the hybrid hasn't tested any other charge. The valence-band top is the perfect cell's highest level, moved by r²SCAN's step from its k-point to the true top, and the gap of 1.4 eV is HSE06's by our DFT code. These values leave out spin–orbit coupling, which narrows the ground state's gap by 0.11 eV.", "As the Fermi level rises through the gap, the defect's charge goes from 0 to −1. (0/−1) lies 0.03 eV above the valence-band top and 1.37 eV below the conduction-band bottom. No positive state was found to be stable in the gap (but no starting structure put a second hole into the first one's distortion).", "Counting from the valence-band top, the study from r²SCAN+rVV10's energies, in the same gap, has (0/−1) at 0.19 eV. That study's energy at a charge of 0 isn't plain r²SCAN's, whose self-interaction tends to spread a carrier. The trapped hole's energy is taken from its orbital, as calculated in the same structure without that carrier.", "At a charge of −1, it has 5 Se at 3.22 to 3.59 Å and 4 S at 3.38 Å, where Ba had 5 Se at 3.22 to 3.52 Å and 4 S at 3.36 Å. At a charge of 0, with one unpaired electron and 57% of the atoms' spin on one Se, it has 5 Se at 3.20 to 3.67 Å and 4 S at 3.29 to 3.44 Å, where Ba had 5 Se at 3.22 to 3.52 Å and 4 S at 3.36 Å.", "The remaining notes are on the crystal's structure and ground state.", "At its size, the gap in r²SCAN+rVV10 is typically 20 to 40% too narrow, by our tests, and can be under half the real one."]}, "run_times": {"this_property": ["Our DFT code, r²SCAN single point, 2 runs (7 atoms): 9 s (75 k-points) and 11 s (243 k-points) on 4 vCPUs (AMD EPYC).", "Our DFT code, r²SCAN single point with band energies, 2 runs (7 atoms, 147 k-points): 10 s (bands at 7 k-points) and 16 s (bands at 65 k-points) on 4 vCPUs (AMD EPYC).", "Our DFT code, HSE06 single point with band energies (7 atoms, 72 k-points, bands at 1 k-point): 33 s on 16 vCPUs (AMD EPYC).", "Our DFT code, r²SCAN single point with band energies (7 atoms, 147 k-points, bands at 4 k-points): 15 s on 4 vCPUs (Intel Xeon).", "Our DFT code, r²SCAN DFPT Γ-point phonons, permittivity and Born charges with their ground state (7 atoms, 147 k-points, further k-points of its own for the field's response): 24 s on 16 vCPUs (AMD EPYC).", "pydefect, finite-size charge corrections, 18 runs: 2 to 4 s each on 4 vCPUs, summing to 43 s.", "Its runs, timed or not, include those on the perfect crystal, and the semilocal search for the defect's structures."]}}